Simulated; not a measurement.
{"formula": "Ba3Fe2InO9", "space_group": "P-3m1", "property": "magnetic ground state among collinear orders", "method": {"name": "r²SCAN+U (U = 2.5 eV on Fe)", "program": "dft", "known_error": "On oxides and halides with a U in our tests, it told rightly whether a magnet has a net moment or is an antiferromagnet in 158 of 184, missed measured ordered moments by 0.3 μB on average, and gave an order to 10 of 11 that really have none. Its competing phases and elements may have used any of our builds. Put on one zero, their energies agreed within 0.13 meV per atom in nine of ten, but about one magnetic run in fifty ended in another state."}, "notes": ["The moments are spins alone, and a site's is that within a sphere whose radius is about 0.4 of its atom's shortest bond.", "A label such as O1 counts that element's sites, in the structure's order.", "The polarisation is averaged over about 0.1 eV."], "caution": "Some of these results are doubtful; see the notes after them.", "structure": {"cell": {"a": 5.694, "c": 6.992}, "sites": [["Ba", "1a", 0, 0, 0], ["Ba", "2d", "1/3", "2/3", 0.3273], ["Fe", "2d", "1/3", "2/3", 0.8352], ["In", "1b", 0, 0, 0.5], ["O", "3e", 0.5, 0, 0], ["O", "6i", 0.1753, 0.8247, 0.6803]], "relaxed_in": "r²SCAN+U (U = 2.5 eV on Fe)", "starting_structure": "a calculated one from the Alexandria database"}, "values": {"magnetic_order": "ferromagnetic", "kind_of_order_is_decided_in_this_method": true, "net_moment_μB_per_formula_unit": 7.01, "magnetisation_T": 0.42, "site_moments_μB": {"Fe": 3.36, "O1": -0.06, "O2": -0.04}, "spin_polarisation_at_fermi_level_percent": 59, "whole_band_gap_of_the_insulating_spin_eV": 1.84, "list_of_orders": [{"order": "parallel spins", "energy_meV_per_magnetic_atom": 0}, {"order": "spins opposed in none of the Fe–Fe pairs at 4.01 Å and all at 5.73 Å", "energy_meV_per_magnetic_atom": 20}, {"order": "spins opposed in 1/6 of the Fe–Fe pairs at 4.01 Å and 1/3 at 5.73 Å", "energy_meV_per_magnetic_atom": 56}, {"order": "spins opposed in 1/3 of the Fe–Fe pairs at 4.01 Å and 1/3 at 5.73 Å", "energy_meV_per_magnetic_atom": 89}, {"order": "spins opposed in all of the Fe–Fe pairs at 4.01 Å and none at 5.73 Å", "energy_meV_per_magnetic_atom": 172}]}, "ground_state": {"method": "r²SCAN+U", "program": "dft", "energy_above_hull_meV_per_atom": 49}, "notes_on_the_results": {"notes": ["By their coarse meshes of k-points, the list's energies can be several meV off.", "The pairs that O bridges at over 140° are Fe–O–Fe at 4.01 Å (180°).", "This is the lowest state found from ten collinear starts. The list's distances and energies, per Fe, are from rougher runs with fewer k-points, on the structure relaxed from parallel spins. With the two compared states relaxed and with the full k-points, the best other state lies 30 meV per Fe higher. The list leaves out further states, from +103 up.", "The Fe ions lie on a symmetry axis and, by a rough count from the net moment, may have their d level partly filled, and no run started from a Jahn–Teller distortion that alternates from ion to ion. So r²SCAN+U could have missed a gap that needs such a distortion, or an order of the orbitals or charges.", "The electrons with a U may settle in several states, and this is the lowest that a search found in this cell.", "It is a half-metal, with its gap in the minority spin. The polarisation's average reaches an edge of that gap, so the polarisation isn't a half-metal's 100% in the other spin, and the crystal may only be near one.", "The crystal comes out as a metal with its U, which suits insulators: a U favours moments, and an order of charges or orbitals that would open a gap can be missed."]}}